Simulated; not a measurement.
{"formula": "BaFeSi", "space_group": "Cmcm", "property": "magnetic moments under pressure", "method": {"name": "r²SCAN+rVV10, from cells of slightly less and more volume with the shape and atoms relaxed, at 0 K", "program": "dft", "known_error": "In our tests of r²SCAN on three strongly magnetic metals, the net moment's fall with pressure was within 12% of the measured one in two of them, but three times too small in YFe₂, and in 29 crystals whose d ln m/d ln V was 1 or more, another meta-GGA found no magnetic order in half, and typically differed by a factor of two in the rest."}, "notes": ["Its molecules, chains or layers are only weakly bound to one another, so the modulus, and any slope per GPa, is rough.", "The remaining notes are on the crystal's structure and ground state.", "r²SCAN puts the magnetic metals Cr, Fe and Co too low in energy beside many of their compounds, so one that has been made can seem unstable, most of all where that element is among its competing phases.", "r²SCAN+rVV10 can give a metal moments that are too large, or that the real one lacks, and can choose the wrong order."], "caution": "Some of these results are doubtful; see the notes after them.", "structure": {"cell": {"a": 4.196, "b": 19.706, "c": 4.084}, "sites": [["Ba", "4c", 0, 0.1091, 0.25], ["Fe", "4c", 0, 0.7549, 0.25], ["Si", "4c", 0, 0.3054, 0.25]], "relaxed_in": "r²SCAN+rVV10", "starting_structure": "a calculated one from the Alexandria database"}, "values": {"log_moment_slope_with_log_volume": 0.29, "hydrostatic_bulk_modulus_GPa": 18.5}, "ground_state": {"method": "r²SCAN+rVV10", "program": "dft", "energy_above_hull_meV_per_atom": 153, "magnetic_order": "antiferromagnetic"}, "notes_on_the_results": {"notes": ["With 2% less and more volume (steps of 0.02 in ln V), and the shape and atoms relaxed, in the same magnetic order, the pressure changes by +0.39 and −0.35 GPa, which is a bulk modulus of 18.5 GPa. Each 1% of volume changes a by 0.15%, b by 0.68% and c by 0.17%.", "The integral of the spin density's size, which is 0.99 μB per atom, changes by −0.64% when squeezed and by +0.52% when stretched, so d ln m/d ln V is 0.29.", "In this method a strain lowers the structure's energy, so it is mechanically unstable, and these results are for it with its symmetry kept."]}, "run_times": {"this_property": ["r²SCAN+rVV10 relaxation in a fixed cell, 6 runs (12 atoms, 280 k-points, spin-polarised): from 48 s (4 steps) to 82 s (5 steps) on 16 vCPUs (Intel Xeon), summing to 6.3 min."]}}